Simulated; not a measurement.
{"formula": "Ag3Ni2RhO6", "space_group": "C2/m", "property": "plasma frequency and Fermi velocity", "method": {"name": "r²SCAN+U (U = 2.4 eV on Ni)", "program": "The DFT code and BoltzTraP2 26.3.1", "known_error": "In our tests on 28 metals, its plasma frequencies missed the measured ones by 13% in the median and were mostly too high, most of all in the magnets Fe and FeSn, at 1.7 and 2.6 times the measured."}, "notes": ["BoltzTraP2 interpolated the bands from 398 irreducible k-points. The sums over the Fermi surface are at 300 K, without spin–orbit coupling. The plasma frequency is Drude's, unscreened. All electrons are taken to have one mean free path λ, which isn't calculated. Correlations that make electrons heavier are left out.", "These figures depend on the U, and this method can leave a real Mott insulator metallic.", "These are the figures of the magnetic order that is given, and can change much with that order.", "The remaining notes are on the crystal's structure and ground state.", "r²SCAN+U can choose the wrong magnetic order, or give one to a crystal that really has none."], "caution": "The crystal's structure or ground state is in some doubt; see the notes after the results.", "values": {"plasma_frequency_eV": 1.8, "rms_fermi_velocity_1e5_m_per_s": 2.02, "resistivity_times_mean_free_path_1e-16_ohm_m2": 32.5, "lowest_plasma_frequency_eV": 1.71, "highest_plasma_frequency_eV": 1.98, "resistivity_times_mean_free_path_along_best_axis_1e-16_ohm_m2": 27.3, "resistivity_times_mean_free_path_along_worst_axis_1e-16_ohm_m2": 36.3, "spin_polarisation_of_current_percent": 100}, "structure": {"cell": {"a": 5.203, "b": 9.019, "c": 6.404, "beta": 105.75}, "sites": [["Ag", "2a", 0, 0, 0], ["Ag", "4g", 0, 0.3354, 0], ["Ni", "4h", 0, 0.1666, 0.5], ["Rh", "2d", 0, 0.5, 0.5], ["O", "4i", 0.1161, 0, 0.3352], ["O", "8j", 0.1099, 0.3357, 0.336]], "relaxed_in": "r²SCAN+U (U = 2.4 eV on Ni)", "starting_structure": "a guess, made by putting other elements into another crystal's structure, and relaxing or resizing it with learned potentials"}, "ground_state": {"method": "r²SCAN+U", "program": "dft", "energy_above_hull_meV_per_atom": 0, "magnetic_order": "ferrimagnetic"}, "notes_on_the_results": {"notes": ["The plasma frequency is 1.98 eV at 17° from [101] and 1.71 across that direction, with a root mean square of 1.80.", "The resistivity times λ is 27.3 × 10⁻¹⁶ Ω m² at 14° from [101], 35.6 at 2° from [10−1] and 36.3 along b, with a harmonic mean of 32.5.", "The mean plasma frequency is 1.80 eV for the majority spin and 0.00 eV for the minority spin, which add in squares. In these sums the two spins have 0.37 and 0.00 states per eV and atom. With one relaxation time, the current's spin polarisation is 100%, in favour of the majority spin.", "The remaining notes are on the crystal's structure and ground state.", "The crystal comes out as a metal with its U, which suits insulators: a U favours moments, and an order of charges or orbitals that would open a gap can be missed.", "The ground state leaves out spin–orbit coupling, which is strong on Rh, and can change or remove the moments, and with them the order and any gap."]}, "run_times": {"this_property": ["r²SCAN+U single point with band energies, 3 runs (12 atoms, 640 k-points, spin-polarised): from 34 s (bands at 160 k-points) to 43 s (bands at 398 k-points) on 16 vCPUs (AMD EPYC), summing to 1.9 min.", "BoltzTraP2, band interpolation and Boltzmann transport, 2 runs (12 atoms, 7 bands): 3 s (160 irreducible k-points) and 3 s (398 irreducible k-points) on 4 vCPUs (AMD EPYC).", "Together these used 32 vCPU-minutes."]}}